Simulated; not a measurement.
{"material": "amorphous Ge₄₈In₁₃Se₂₇Te₁₂", "family": "infrared chalcogenide glasses", "design": {"base": "Ge", "second": "Se", "second_percent": 27, "third": "Te", "third_percent": 12, "fourth": "In", "fourth_percent": 13}, "nominal_atomic_percent": {"Ge": 48.0, "In": 13.0, "Se": 27.0, "Te": 12.0}, "method": "One cell of this glass, which learned potentials quenched from the melt and DFT then relaxed. One cell's values scatter about the glass's. The melts were cooled under a load, which was chosen to bring six trial glasses near their measured densities. So fast a quench leaves more disorder than a real glass has, and the composition may really crystallise or unmix. VASP then calculated the cells in r²SCAN+rVV10 at one k-point, without spin. A learned potential proposes how the ions follow a strain or a field, and directions in which it slides are pinned. That can leave one cell's modulus a fifth too high. The moduli are Voigt's averages, an upper bound. Neighbours are counted within 0.4 Å of the sum of their covalent radii but not across four-membered rings, and their means are over the atoms. The mean bond length averages each kind of bond's median. The formation energy is from the elements' crystals and molecules, with no correction. The electrons' responses are plain r²SCAN's. The spectrum is of independent electrons on a finer mesh, with the empty bands raised by HSE06's shift. Tauc's line is fitted where α is 100,000 to 400,000 per cm. The index is at 1550 nm, from that spectrum alone. The index leaves out the defects' absorption, below the Tauc gap or under 0.25 eV in r²SCAN. A nearly gapless cell's index can be a fifth from the others'.", "check_against_measurements": {"summary": "Against measurements on chalcogenide films and glasses, this method's mean error, and its root-mean-square error in a change, were: density 3% low and 4% (32 cases, and 1 with no value); Young's modulus 14% low and 20% (32 cases); index 7% high and 11% (18 cases); dielectric constant κ 4% high and 24% (8 cases, and 2 with no value); Tauc gap 22% low and 29% (27 cases). Over amorphous materials of all sorts, they were 1% high and 2% for 50 bond lengths, and 1% high and 13% for 53 coordination numbers. Between like materials the Tauc gap did no better than predicting no change. There were too few cases to judge dielectric constant κ. No formation energy or thermal conductivity was compared.", "properties": {"density": {"bar": "met", "least_change_taken_as_resolved": "10%"}, "Young's modulus": {"bar": "missed, with an error in a change of 20%, against a bar of 13% and 44% for predicting no change", "least_change_taken_as_resolved": "22%"}, "refractive index": {"bar": "missed, with an error in a change of 11%, against a bar of 3.5% and 22% for predicting no change", "least_change_taken_as_resolved": "13%"}, "mean bond length": {"bar": "missed, with an error in a change of 2.7% among films, against a bar of 2% and 22% for predicting no change", "least_change_taken_as_resolved": "4%"}, "mean coordination number": {"bar": "missed, with an error in a change of 13% (15% among films), against a bar of 10% and 69% for predicting no change", "least_change_taken_as_resolved": "17%"}}, "failed": {"Tauc gap, between like materials": "an error in a change of 29%, against a bar of 9% and 24% for predicting no change"}}, "atoms_in_the_cell": {"Ge": 50, "In": 14, "Se": 28, "Te": 12}, "density_g_per_cm3": 5.321, "youngs_modulus_gpa": 42.494, "mean_coordination": 3.404, "mean_bond_length_angstrom": 2.601, "formation_energy_ev_per_atom": -0.104, "static_dielectric_constant": 25.615, "refractive_index": 4.296, "tauc_gap_ev": 0.526, "bulk_modulus_gpa": 29.595, "shear_modulus_gpa": 16.854, "electronic_dielectric_constant": 14.816, "hse06_gap_between_levels_at_gamma_ev": 0.983, "failures": [], "structure_from_the_learned_potential": {"cubic_cell_side_angstrom": 14.115, "positions_angstrom": {"Ge": [[1.075, 10.19, 12.492], [7.237, 10.043, 4.677], [9.325, 13.991, 9.614], [2.318, 12.044, 9.434], [2.448, 14.044, 3.738], [2.542, 2.391, 13.657], [4.352, 6.752, 10.656], [13.814, 6.61, 4.61], [12.276, 1.79, 5.849], [13.185, 12.377, 10.371], [2.126, 5.925, 4.307], [11.642, 7.783, 3.77], [14.082, 3.987, 1.031], [7.74, 1.631, 13.219], [9.468, 2.373, 9.953], [4.381, 10.688, 9.448], [5.541, 8.234, 12.236], [2.342, 7.512, 9.397], [3.945, 8.73, 8.007], [3.062, 3.427, 10.394], [9.821, 4.044, 8.143], [13.414, 4.729, 12.2], [1.188, 5.725, 8.221], [9.228, 9.386, 12.874], [0.562, 10.137, 3.261], [11.303, 10.614, 11.118], [9.933, 6.402, 8.888], [1.688, 12.154, 2.17], [8.177, 10.368, 9.335], [5.578, 10.594, 11.598], [12.311, 8.457, 10.149], [0.599, 8.654, 10.62], [2.587, 4.778, 6.442], [7.955, 11.192, 11.678], [6.37, 4.355, 5.17], [3.381, 9.375, 5.562], [6.31, 11.64, 8.301], [1.991, 14.053, 8.027], [0.728, 4.238, 10.094], [5.603, 6.954, 8.553], [8.67, 3.736, 5.976], [13.748, 0.209, 8.834], [7.135, 6.123, 3.459], [12.132, 3.677, 7.433], [4.967, 4.977, 7.141], [13.251, 2.552, 9.336], [13.219, 5.872, 6.937], [7.893, 7.911, 8.716], [11.794, 7.657, 7.838], [8.765, 13.634, 12.059]], "In": [[5.404, 0.504, 12.316], [9.816, 12.127, 2.19], [11.823, 0.853, 0.45], [13.128, 8.109, 0.573], [6.121, 11.856, 1.184], [12.678, 11.801, 5.691], [4.149, 1.188, 6.793], [10.549, 9.356, 6.172], [6.15, 2.396, 1.682], [0.265, 1.462, 4.13], [10.688, 3.803, 2.87], [2.881, 6.042, 13.999], [6.945, 0.154, 5.685], [2.764, 10.018, 0.454]], "Se": [[12.987, 10.377, 13.373], [4.926, 3.152, 8.799], [9.588, 5.5, 4.516], [10.288, 10.986, 8.501], [4.328, 4.749, 12.068], [4.066, 7.304, 4.313], [0.356, 1.552, 0.547], [11.171, 6.757, 1.578], [1.694, 2.589, 6.395], [1.25, 12.475, 11.675], [8.066, 8.156, 6.26], [5.734, 11.594, 5.977], [5.185, 2.532, 4.241], [13.28, 3.898, 3.405], [7.776, 7.475, 12.227], [4.053, 0.952, 0.83], [7.021, 4.799, 1.403], [1.295, 8.236, 1.93], [9.328, 11.403, 4.871], [11.646, 2.408, 11.13], [2.878, 1.24, 11.367], [11.863, 14.023, 7.346], [12.342, 9.919, 2.747], [0.646, 6.841, 12.789], [4.632, 7.974, 0.327], [10.639, 12.916, 13.448], [7.875, 3.309, 11.455], [4.492, 12.026, 13.17]], "Te": [[6.658, 14.073, 9.194], [1.601, 12.584, 5.852], [12.213, 13.472, 2.828], [10.307, 3.142, 0.244], [4.078, 10.949, 2.897], [7.522, 13.945, 2.393], [11.213, 6.337, 11.343], [8.214, 9.908, 1.254], [0.635, 8.939, 5.648], [0.217, 10.612, 8.669], [2.573, 4.379, 2.131], [9.844, 1.659, 4.722]]}}, "structure_relaxed_by_dft": {"cubic_cell_side_angstrom": 14.099, "positions_angstrom": {"Ge": [[1.138, 10.17, 12.462], [7.183, 9.948, 4.696], [9.375, 13.973, 9.62], [2.284, 12.043, 9.404], [2.467, 14.009, 3.795], [2.426, 2.404, 13.558], [4.318, 6.7, 10.63], [13.802, 6.673, 4.629], [12.298, 1.801, 5.846], [13.11, 12.594, 10.607], [2.139, 5.952, 4.275], [11.6, 7.75, 3.778], [14.097, 3.877, 0.982], [7.779, 1.662, 13.264], [9.492, 2.36, 9.965], [4.351, 10.69, 9.393], [5.507, 8.204, 12.171], [2.315, 7.534, 9.412], [3.931, 8.693, 8.002], [3.069, 3.412, 10.35], [9.814, 4.039, 8.149], [13.315, 4.624, 12.189], [1.187, 5.739, 8.234], [9.099, 9.427, 12.731], [0.541, 10.184, 3.241], [11.337, 10.524, 11.479], [9.899, 6.406, 8.875], [1.593, 12.291, 2.103], [8.14, 10.375, 9.26], [5.501, 10.589, 11.571], [12.217, 8.416, 10.268], [0.538, 8.653, 10.633], [2.59, 4.832, 6.44], [7.859, 11.233, 11.581], [6.413, 4.362, 5.167], [3.434, 9.371, 5.578], [6.279, 11.666, 8.237], [2.095, 0.02, 8.086], [0.749, 4.249, 10.12], [5.587, 6.921, 8.537], [8.681, 3.723, 5.97], [13.826, 0.247, 8.857], [7.161, 6.192, 3.494], [12.139, 3.705, 7.435], [4.962, 4.945, 7.114], [13.294, 2.568, 9.307], [13.213, 5.908, 6.963], [7.871, 7.911, 8.769], [11.786, 7.68, 7.895], [8.735, 13.635, 12.049]], "In": [[5.392, 0.595, 12.231], [9.78, 12.094, 2.191], [11.802, 0.835, 0.456], [13.145, 8.042, 0.594], [6.159, 11.787, 1.183], [12.7, 11.748, 5.798], [4.133, 1.078, 6.439], [10.565, 9.387, 6.21], [6.185, 2.505, 1.5], [0.331, 1.525, 4.153], [10.622, 3.745, 2.858], [2.893, 5.963, 13.967], [7.038, 0.095, 5.584], [2.823, 9.912, 0.438]], "Se": [[13.033, 10.389, 13.442], [4.841, 3.056, 8.706], [9.64, 5.496, 4.549], [10.233, 10.987, 8.42], [4.385, 4.657, 12.077], [4.091, 7.327, 4.239], [0.359, 1.367, 0.57], [11.15, 6.721, 1.557], [1.686, 2.628, 6.402], [1.349, 12.482, 11.722], [8.105, 8.117, 6.283], [5.657, 11.581, 5.935], [5.346, 2.522, 4.131], [13.235, 3.877, 3.33], [7.752, 7.419, 12.121], [3.994, 1.036, 0.754], [7.065, 4.967, 1.41], [1.296, 8.217, 1.963], [9.246, 11.351, 4.834], [11.705, 2.296, 11.129], [2.805, 1.224, 11.269], [11.923, 14.01, 7.377], [12.298, 9.907, 2.745], [0.634, 6.764, 12.786], [4.659, 7.883, 0.314], [10.551, 12.857, 13.517], [7.9, 3.32, 11.467], [4.5, 12.06, 13.191]], "Te": [[6.669, 14.097, 9.123], [1.623, 12.53, 5.928], [12.127, 13.549, 2.929], [10.263, 3.131, 0.183], [3.991, 10.971, 2.826], [7.501, 13.936, 2.317], [11.145, 6.217, 11.344], [8.239, 9.785, 1.188], [0.679, 8.964, 5.65], [0.005, 10.738, 8.804], [2.588, 4.3, 2.12], [9.832, 1.61, 4.761]]}}, "run_times": ["melt and quench on a learned NEP in LAMMPS, and an anneal on PET-MAD-S 1.6, 6 runs (96 to 104 atoms): 932 to 1,291 s each on 4 vCPUs (AMD EPYC).", "r²SCAN+rVV10 relaxation in VASP, 6 runs (96 to 104 atoms): 420 to 779 s each on 16 vCPUs (AMD EPYC, Intel Xeon).", "r²SCAN response to a field in VASP, with no result: 85 s on 16 vCPUs (AMD EPYC).", "r²SCAN+rVV10 elastic constants in VASP, 6 runs (96 to 104 atoms): 421 to 919 s each on 16 vCPUs (AMD EPYC, Intel Xeon).", "HSE06 levels in VASP, 4 runs (96 to 104 atoms): 115 to 243 s each on 16 vCPUs (AMD EPYC).", "r²SCAN optical spectrum in VASP, 4 runs (96 to 104 atoms): 368 to 704 s each on 16 vCPUs (AMD EPYC).", "r²SCAN response to a field in VASP, 3 runs (96 to 104 atoms): 2,141 to 2,854 s each on 16 vCPUs (AMD EPYC).", "r²SCAN+rVV10 force constants in VASP, 3 runs (96 to 104 atoms): 541 to 684 s each on 16 vCPUs (AMD EPYC)."]}